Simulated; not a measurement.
{"formula": "Ba3Au4Zn7", "space_group": "C2/m", "property": "optical response and colour of a metal", "method": {"name": "r²SCAN", "program": "dft", "known_error": "In our tests on 21 metals, its reflectance near 633 nm missed the measured one by 4 percentage points in the median, but by 19 to 28 in copper, TiN and AuAl₂, and in an earlier test by 38 in VN."}, "notes": ["The spectrum is that of independent particles, without local fields or spin–orbit coupling. The free electrons' damping isn't calculated, but taken as 0.1 eV. The transitions between bands are smeared by 0.1 eV, and their lifetimes, which would smooth peaks and dips, are left out.", "A reflectance is a flat surface's at normal incidence, and the colour is that of its mirror reflection in daylight. They and ε are means over polarisations. The film is free-standing and has that mean ε, and the sunlight is AM1.5G. The sphere is far smaller than the wavelength, and a value for a range is a mean over photon energy.", "r²SCAN puts the filled d bands of Au too high, so any transitions from them begin too low, in a true metal by some tenths of an eV.", "The lowest plasmon is taken as the first energy at which ε₁ rises through zero with an ε₂ under 2, or under 5 if that zero is sharp. The strongest peak of energy loss can lie far higher. Over 8 eV ε₁ often grazes zero, so the plasmon can be many eV wide, and another zero could have counted. Its energy hasn't been tested against measurement."], "structure": {"cell": {"a": 17.125, "b": 4.397, "c": 9.678, "beta": 119.83}, "sites": [["Ba", "2a", 0, 0, 0], ["Ba", "4i", 0.2919, 0, 0.3205], ["Au", "4i", 0.1233, 0, 0.8296], ["Au", "4i", 0.3673, 0, 0.7378], ["Zn", "2c", 0, 0, 0.5], ["Zn", "4i", 0.0988, 0, 0.3804], ["Zn", "4i", 0.3252, 0, 0.9891], ["Zn", "4i", 0.4909, 0, 0.3218]], "relaxed_in": "r²SCAN", "starting_structure": "a calculated one from the Alexandria database"}, "values": {"unscreened_plasma_energy_of_free_electrons_eV": 3.6, "least_unscreened_plasma_energy_over_polarisations_eV": 2.78, "polarisation_of_plasmon_and_onset": "in the direction in which the crystal conducts best", "lowest_plasmon_eV": 9.55, "interband_onset_eV": null, "reflectance_percent": {"450 nm": 57, "550 nm": 60, "633 nm": 63, "650 nm": 63}, "permittivity_at_633_nm": {"ε1": -8.8, "ε2": 17}, "interband_ε2": {"0.5 eV": 87, "0.75 eV": 57, "1 eV": 38, "1.25 eV": 28, "1.5 eV": 22, "2 eV": 16, "3 eV": 9.2, "5 eV": 4.6}, "plasmonic_quality_−ε1/ε2_at_633_nm": 0.52, "colour_CIELAB": {"L*": 82, "a*": 1, "b*": 2, "C*": 3}, "sunlight_absorbed_by_an_opaque_piece_percent": 35, "daylight_through_a_10_nm_film_percent": 29, "width_of_hyperbolic_range_eV": 0.0, "absorption_of_a_small_sphere_in_water_um2_per_um3": {"400 to 700 nm": 20, "700 to 1350 nm": 5.1}, "mean_interband_ε2_from_800_to_2500_nm": 43}, "ground_state": {"method": "r²SCAN", "program": "dft", "energy_above_hull_meV_per_atom": 64, "magnetic_order": "none"}, "notes_on_the_results": {"notes": ["The free electrons' plasma energy is 3.60 eV (4.5 along b, 3.3 at 27° from c and 2.8 at 57° from a). The plasmon is given for light polarised in the direction in which the crystal conducts best. That polarisation's ε₁ first rises through zero at 7.87 eV, but with an ε₂ of 2.0 that is too damped to count as a plasmon. With such a loss a zero counts only if its width is under a fifth of its energy, and this one's width is 4.10 eV. The lowest zero that is sharp, or has little loss, is the plasmon at 9.55 eV.", "For light polarised in the direction in which the crystal conducts best, the ε₂ of the transitions between bands is already over 1 at 0.3 eV, the lowest energy that is looked at, so no onset is given. A clear window, in which it stays under 1 just above the plasmon, is looked for only where the plasmon lies under 5 eV.", "At 633 nm, by axis, ε is −13 + 15i along b, −9.4 + 20i at 25° from c and −3.4 + 15i at 55° from a. Depending on the polarisation, the reflectance runs from 55 to 70%, a contrast of 15 points.", "The absorption of a small sphere of it in water has no strong, clear peak between 0.5 and 5 eV, but rises to 94 μm² per μm³ by 5 eV. The sphere's plasmon needs ε₁ near −3.5 and a small ε₂.", "From 7.79 eV to 8 eV, the highest that is looked at, ε₁ is negative for one polarisation and positive for another. But to count as hyperbolic it has to be larger in size than ε₂ in both, and no such range is 0.05 eV wide. Within that stretch it comes nearest at 7.96 eV, where ε is −0.37 + 2.2i at 56° from a and 0.10 + 2.2i at 26° from c."]}, "run_times": {"this_property": ["r²SCAN single point with independent-particle optics (14 atoms, 200 k-points, 100-point k-mesh for the optics, 202 bands, k·p interpolation between the k-points): 88 s on 16 vCPUs (Intel Xeon)."]}}